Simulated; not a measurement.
{"formula": "Ca3ZnCoO6", "space_group": "C2/c", "property": "Bader charges", "method": {"name": "r²SCAN+U (U = 2.3 eV on Co), with Bader's analysis of the density", "program": "our DFT code", "known_error": "In our tests on over 100 crystals, our DFT code's and VASP's mean charges of an element differed by 0.01 e in the median, and by about 0.3 e at most, in perchlorates, where our DFT code's match a calculation with all the electrons."}, "notes": ["A Bader charge is not an oxidation state: in a salt it's usually smaller, and in an alloy it also counts how the atoms share the space.", "Our own script averages the atoms' charges, and gives any maximum of the density on a bond between two like atoms of a non-metal or metalloid to those atoms.", "The remaining notes are on the crystal's structure and ground state.", "The crystal's structure is within 0.1 Å of space group R-3c.", "In our tests on oxides, the gap in r²SCAN with a U missed measured ones by 0.5 eV on average, and was about as often too wide as too narrow.", "r²SCAN+U can choose the wrong magnetic order, or give one to a crystal that really has none.", "With a U, an order of the d orbitals can distort a crystal far more than it really does."], "structure": {"cell": {"a": 8.734, "b": 9.015, "c": 6.344, "beta": 92.37}, "sites": [["Ca", "4e", 0, 0.1152, 0.25], ["Ca", "8f", 0.1832, 0.4322, 0.3848], ["Zn", "4e", 0, 0.7474, 0.25], ["Co", "4c", 0.25, 0.25, 0], ["O", "8f", 0.0677, 0.3517, 0.0486], ["O", "8f", 0.1301, 0.0852, 0.9197], ["O", "8f", 0.2294, 0.3152, 0.7141]], "relaxed_in": "r²SCAN+U (U = 2.3 eV on Co)", "starting_structure": "a guess, made by putting other elements into another crystal's structure, and relaxing or resizing it with learned potentials"}, "values": {"mean_charges_e": {"Ca": 1.58, "Zn": 1.28, "Co": 1.61, "O": -1.27}, "mean_basin_volumes_Å3": {"Ca": 11.2, "Zn": 9.9, "Co": 6.5, "O": 12.5}}, "ground_state": {"method": "r²SCAN+U", "program": "our DFT code", "energy_above_hull_meV_per_atom": 3, "magnetic_order": "antiferromagnetic"}, "notes_on_the_results": {"notes": ["The remaining notes are on the crystal's structure and ground state.", "The crystal's relaxation began in space group R-3c with 22 atoms in the primitive cell, and didn't keep that symmetry."]}, "run_times": {"this_property": ["Our DFT code, r²SCAN+U single point with Bader charges (22 atoms, 150 k-points, spin-polarised): 76 s on 16 vCPUs (AMD EPYC)."]}}